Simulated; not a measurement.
{"formula": "Ti2NbAlC", "space_group": "P4/mmm", "property": "relaxed structure and formation energy", "method": {"name": "r²SCAN", "program": "dft", "known_error": "On alloys and other crystals with few anions or none in our tests, it missed measured formation enthalpies by 0.05 eV per atom and volumes by 1.5% on average. Its competing phases and elements may have used any of our builds. Put on one zero, their energies agreed within 0.13 meV per atom in nine of ten, but about one magnetic run in fifty ended in another state."}, "notes": ["A learned potential took the relaxation's first steps, and DFT finished it. No distortion of lower symmetry was looked for, except any that an order of spins or orbitals brings, so the crystal may be unstable against one.", "The hull is built from a list of measured and predicted phases of these elements, in the same method. Most of those were relaxed by a learned potential and then loosely by DFT, which in a few left the potential's cell as it was.", "In our tests the cohesive energies of 22 transition metals missed by 0.4 eV per atom on average, and a compound carries its elements' errors in proportion.", "The states at the Fermi level are averaged over about 0.1 eV.", "The formation energy is relative to ω-Ti (lower in r²SCAN than its usual form), bcc Nb, fcc Al and graphite.", "Our list of phases has no other structure of this formula, so none was compared."], "values": {"formation_energy_eV_per_atom": -0.548, "energy_above_hull_meV_per_atom": 109, "cohesive_energy_eV_per_atom": 5.95, "band_gap_eV": 0.0, "states_at_fermi_level_per_eV_per_atom": 0.27, "unenhanced_sommerfeld_coefficient_mJ_per_K2_per_mol_of_atoms": 0.65, "density_g_per_cm3": 5.09, "volume_Å3_per_atom": 14.84, "magnetic_order": "none", "dimensions_of_bonding": 3, "is_polar": false, "nearest_neighbours_Å": {"Ti–C": 2.05, "Nb–C": 2.2, "Nb–Al": 2.9}, "neighbours": {"Ti": "2 C at 2.05 Å (180° apart), 4 Ti at 2.90 Å, 4 Nb at 3.01 Å and 4 Al at 3.01 Å", "Nb": "2 C at 2.20 Å (180° apart), 4 Al at 2.90 Å and 8 Ti at 3.01 Å", "Al": "4 Nb at 2.90 Å and 8 Ti at 3.01 Å [cuboctahedron]", "C": "4 Ti at 2.05 Å and 2 Nb at 2.20 Å [CTi₄Nb₂ octahedron]"}, "lowest_mixture_of_other_formulas": [{"formula": "Ti3C2", "space_group": "Fddd", "share_of_atoms": 0.333, "formation_energy_eV_per_atom": -0.903, "structure_is_from": "Alexandria"}, {"formula": "Ti2AlC", "space_group": "P6_3/mmc", "share_of_atoms": 0.267, "formation_energy_eV_per_atom": -0.792, "structure_is_from": "the Materials Project"}, {"formula": "Nb2Al", "space_group": "P4_2/mnm", "share_of_atoms": 0.2, "formation_energy_eV_per_atom": -0.349, "structure_is_from": "the Materials Project"}, {"formula": "TiNbAl", "space_group": "P6_3/mmc", "share_of_atoms": 0.2, "formation_energy_eV_per_atom": -0.377, "structure_is_by_analogy": true}], "energy_above_that_mixture_meV_per_atom": 109}, "structure": {"cell": {"a": 4.105, "c": 4.404}, "sites": [["Ti", "2e", 0, 0.5, 0.5], ["Nb", "1a", 0, 0, 0], ["Al", "1c", 0.5, 0.5, 0], ["C", "1b", 0, 0, 0.5]], "relaxed_in": "r²SCAN", "before_relaxation": {"source": "a calculated one from the Alexandria database", "space_group": "P4/mmm", "cell": {"a": 4.127, "c": 4.408}, "sites": [["Ti", "2e", 0, 0.5, 0.5], ["Nb", "1a", 0, 0, 0], ["Al", "1c", 0.5, 0.5, 0], ["C", "1b", 0, 0, 0.5]]}}, "notes_on_the_results": {"notes": ["No lower state came from starting with parallel or opposed spins.", "It has no gap, as the valence and conduction bands overlap, by at least 0.50 eV."]}, "run_times": {"relaxation_and_ground_state": ["The learned potential PET-MAD, first guess at the structure, which DFT may not use (5 atoms): 10 s on 4 vCPUs (Intel Xeon).", "r²SCAN single point, 11 runs: from 6 s (5 atoms, 432 k-points, light settings) to 20 s (10 atoms, 216 k-points, spin-polarised, light settings) on 4 vCPUs (AMD EPYC), summing to 1.9 min.", "r²SCAN relaxation (5 atoms, 490 k-points, 7 steps): 8 s on 4 vCPUs (AMD EPYC).", "r²SCAN single point with band energies, 3 runs (5 atoms, 588 k-points): from 6 s (bands at 28 k-points) to 9 s (bands at 250 k-points) on 4 vCPUs (AMD EPYC), summing to 22 s.", "r²SCAN single point with band energies (5 atoms, 588 k-points, bands at 855 k-points): 8 s on 16 vCPUs (AMD EPYC).", "Together these used 12 vCPU-minutes."]}}